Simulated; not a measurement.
{"formula": "Y4AgZnAl2", "space_group": "R-3m", "property": "orbital make-up of the electronic states", "method": {"name": "r²SCAN, with Löwdin's projections of the states", "program": "our DFT code", "known_error": "In our tests on 61 crystals, our DFT code and VASP agreed within 0.05 eV on a centre and 1 point on a share nine times in ten, but another choice of orbitals often changes a share by 10 to 60% of itself, and typically moves a centre by 0.1 eV, or by 0.3 for an early metal's d and 0.7 for a metal's p."}, "notes": ["Our DFT code projects the states on free atoms' orbitals, made orthogonal by Löwdin's method, and our own script averages over energy, so counts and shares are approximate.", "A shell's centre is the mean energy of the middle 80% of its filled states, over all its element's atoms, and its marks are the means around their 10% and 90% points. Its count includes its share of the bonds, so a formally empty shell has one too.", "In our tests against measurement (in arXiv:1505.05245 and arXiv:2007.11150), r²SCAN put the d states of Zn and Cd 1.6 to 3.2 eV too high.", "Energies are from the Fermi level, and states are counted down to −12 eV, or −17 for Y 4d, Zn 3d and Al 3p. A shell may have gaps between its marks, so its centre is a mean and needn't be a level. Weight in a distant band can pull a mark far out, and the centre too.", "Densities of states are of both spins, and are converged to about 5%, except beside narrow peaks and in dips. Those at the Fermi level are averaged over about 0.1 eV, so beside a steep edge they take in its tail.", "The rest of the states lies in shells that aren't named, such as most elements' outer s, or in no orbital, as between the atoms. Most metals' empty p shells aren't projected on, so their neighbours' counts and shares take in part of that weight.", "The d shell of Y is wide enough to take in part of the neighbours' states, so its weight in the filled states and at the Fermi level can be too high."], "values": {"filled_shells": {"Y 4d": {"electrons_per_atom": 2.2, "centre_eV": -1.9, "lower_mark_eV": -4.9, "upper_mark_eV": -0.2}, "Ag 4d": {"electrons_per_atom": 9.7, "centre_eV": -5.11, "lower_mark_eV": -5.4, "upper_mark_eV": -4.6}, "Zn 3d": {"electrons_per_atom": 9.9, "centre_eV": -7.31, "lower_mark_eV": -7.4, "upper_mark_eV": -7.3}, "Al 3p": {"electrons_per_atom": 2.6, "centre_eV": -1.76, "lower_mark_eV": -4.3, "upper_mark_eV": -0.6}}, "states_at_the_fermi_level_per_eV_per_atom": 0.72, "mean_states_per_eV_per_atom_in_ranges_from_the_fermi_level": {"−1.5 to 0 eV": 0.62, "−0.3 to 0 eV": 0.61, "0 to 0.3 eV": 0.69, "0 to 1.5 eV": 0.77}, "shares_at_the_fermi_level_percent": {"Y 4d": 80, "Al 3p": 6, "Ag 4d": 3, "the rest": 11}, "states_at_the_fermi_level_per_eV_per_atom_of_its_element": {"Y 4d": 1.16, "Ag 4d": 0.14, "Zn 3d": 0.013, "Al 3p": 0.18}}, "structure": {"cell": {"a": 5.116, "c": 25.038}, "sites": [["Y", "6c", 0, 0, 0.1261], ["Y", "6c", 0, 0, 0.3761], ["Ag", "3a", 0, 0, 0], ["Zn", "3b", 0, 0, 0.5], ["Al", "6c", 0, 0, 0.2504]], "relaxed_in": "r²SCAN", "starting_structure": "a calculated one from the Alexandria database"}, "ground_state": {"method": "r²SCAN", "program": "our DFT code", "energy_above_hull_meV_per_atom": 17, "magnetic_order": "none"}, "notes_on_the_results": {"notes": ["Within 1.5 eV of the Fermi level the density of states, per eV and atom and averaged over about 0.1 eV, is highest (1.22) at +1.25 eV. Within 1.5 eV of the Fermi level it is lowest (0.37) at +0.70 eV."]}, "run_times": {"this_property": ["Our DFT code, r²SCAN single point with density of states (8 atoms, 8×8×8 k-mesh, 15×15×15 k-mesh for the density of states): 18 s on 16 vCPUs (AMD EPYC)."]}}